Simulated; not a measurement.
{"formula": "NaUVO5", "space_group": "C2/c", "property": "magnetic ground state among collinear orders", "method": {"name": "r²SCAN+U (U = 1 eV on uranium and 1 eV on V)", "program": "dft", "known_error": "On oxides and halides with a U in our tests, it told rightly whether a magnet has a net moment or is an antiferromagnet in 158 of 184, missed measured ordered moments by 0.3 μB on average, and gave an order to 10 of 11 that really have none."}, "notes": ["The moments are spins alone, and a site's is that within a sphere whose radius is about 0.4 of its atom's shortest bond.", "A label such as O1 counts that element's sites, in the structure's order.", "The values with spin–orbit coupling rest on a further run, with no atom moved and the spins started along c. All the others leave it out. A small change in an actinide's spin doesn't show that the coupling matters little.", "The moments on uranium are the spins alone, without the orbital moment, which opposes the spin and is usually as large or larger. The real moments on uranium, and their order, may be quite different, or they may vanish.", "In our tests on oxides, the gap in r²SCAN with a U missed measured ones by 0.5 eV on average, and was about as often too wide as too narrow."], "caution": "Some of these results are doubtful; see the notes after them.", "values": {"magnetic_order": "ferromagnetic", "kind_of_order_is_decided_in_this_method": true, "net_moment_μB_per_formula_unit": 2.0, "magnetisation_T": 0.2, "site_moments_μB": {"U": 1.0, "V": 0.66, "O1": -0.05, "O2": -0.04, "O3": -0.03}, "with_spin_orbit": {"sizes_of_spin_moments_μB": {"U": 0.93, "V": 0.66}, "net_spin_moment_μB_per_formula_unit": 1.93}, "without_it_on_the_same_k_points": {"sizes_of_spin_moments_μB": {"U": 1.0, "V": 0.66}, "net_spin_moment_μB_per_formula_unit": 2.0}, "list_of_orders": [{"order": "parallel spins", "energy_meV_per_magnetic_atom": 0}, {"order": "spins opposed in half of the U–V pairs at 3.61 Å, none at 3.68 Å and all of the U–U pairs at 3.92 Å", "energy_meV_per_magnetic_atom": 9.1}, {"order": "spins opposed in none of the U–V pairs at 3.61 Å, half at 3.68 Å and none of the U–U pairs at 3.92 Å", "energy_meV_per_magnetic_atom": 10.5}, {"order": "spins opposed in all of the U–V pairs at 3.61 Å, none at 3.68 Å and none of the U–U pairs at 3.92 Å", "energy_meV_per_magnetic_atom": 19.4}, {"order": "U opposed to V (spins opposed in all of the U–V pairs at 3.61 Å, all at 3.68 Å and none of the U–U pairs at 3.92 Å)", "energy_meV_per_magnetic_atom": 39}]}, "structure": {"cell": {"a": 6.991, "b": 9.421, "c": 7.837, "beta": 112.94}, "sites": [["Na", "4e", 0, 0.3335, 0.25], ["U", "4a", 0, 0, 0], ["V", "4e", 0, 0.6785, 0.25], ["O", "4e", 0, 0.0845, 0.25], ["O", "8f", 0.1074, 0.2058, 0.6294], ["O", "8f", 0.1747, 0.4388, 0.9141]], "relaxed_in": "r²SCAN+U (U = 1 eV on uranium and 1 eV on V)", "starting_structure": "a calculated one from the Alexandria database"}, "ground_state": {"method": "r²SCAN+U", "program": "dft", "energy_above_hull_meV_per_atom": 57}, "notes_on_the_results": {"notes": ["By their coarse meshes of k-points, the list's energies can be several meV off.", "This is the lowest state found from 12 collinear starts. The list's distances and energies, per U or V atom, are from rougher runs with fewer k-points, on the structure relaxed from parallel spins. With the two compared states relaxed and with the full k-points, the best other state lies 2.0 meV per U or V atom higher. The list leaves out further states, from +10.9 up.", "The best other state, which lay at +9.1 meV per U or V atom in the rougher runs, has relaxed into a structure that differs from the ground state's by a strain of up to 1.5% and shifts of up to 0.29 Å. A start with parallel spins that is relaxed from there reaches no clearly lower form.", "The electrons with a U may settle in several states, and this is the lowest that a search found in this cell."]}}